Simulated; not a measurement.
{"formula": "SiH2SeS", "space_group": "P1", "property": "spin–orbit splittings at the band edges", "method": {"name": "r²SCAN with spin–orbit coupling", "program": "dft", "known_error": "In our tests on 11 semiconductors with no atom heavier than tellurium, r²SCAN's split-off energies were typically 5% under the measured ones (in Carrier and Wei, arXiv:cond-mat/0403409), while its gaps are usually too narrow, and its spin splittings have had only one test against measurement (Sakano et al., arXiv:1205.3005)."}, "notes": ["The bands, and so the gap, were made self-consistent with spin–orbit coupling, with no atom moved.", "Coordinates of k are in the reciprocal axes of the conventional cell."], "caution": "The crystal's structure or ground state is in some doubt; see the notes after the results.", "structure": {"cell": {"a": 3.413, "b": 3.513, "c": 7.951, "alpha": 102.58, "beta": 102.25, "gamma": 90.76}, "sites": [["Si", "1a", 0, 0, 0], ["H", "1a", 0.6777, 0.2089, 0.5333], ["H", "1a", 0.8066, 0.325, 0.4954], ["Se", "1a", 0.0987, 0.5962, 0.1927], ["S", "1a", 0.4118, 0.9107, 0.8238]], "relaxed_in": "r²SCAN+rVV10", "starting_structure": "a calculated one from the Alexandria database"}, "values": {"r²SCAN_gap_without_the_coupling_eV": 1.06, "r²SCAN_gap_with_the_coupling_eV": 1.07, "valence_top_at": "near k = (0, 0.5, −0.17)", "conduction_bottom_at": "zone-boundary point k = (0, 0, 0.5)", "valence_spin_splitting_meV": 1, "valence_spin_splitting_coefficient_α_eV_Å": 0.09, "conduction_spin_splitting_meV": 0, "conduction_spin_splitting_coefficient_α_eV_Å": "under 0.05"}, "ground_state": {"method": "r²SCAN+rVV10", "program": "dft", "energy_above_hull_meV_per_atom": 57, "magnetic_order": "none"}, "notes_on_the_results": {"notes": ["Without the coupling, neither edge is a threefold level that lies clear of the other bands, so no split-off energy is given.", "Spins at the valence edge: the band's two branches lie 1.1 meV apart. The edge lies 0.138 Å⁻¹ from the zone-boundary point k = (0, 0.5, 0), where time reversal makes them meet, and under 1 meV higher than the band there. Near that point they part by 2αk, with a linear coefficient α of 0.09 eV Å roughly along [1 0 0] and next to nothing across it. The edge was found in a direction in which α is under 0.05 eV Å. The spins keep mostly to one axis, along [0 1 0]. Their component along it makes up 100% of their squared length, with each direction of k weighted by its splitting squared. Rashba's pattern makes up 55% of the spins' squared length, with the same weights.", "Spins at the conduction edge: the band's two branches lie within 1 meV of each other. Near the zone-boundary point k = (0, 0, 0.5) they have no splitting that is linear in k, or one with a coefficient under 0.05 eV Å. The fit gives about 0.018, which is too small to be resolved here.", "The remaining notes are on the crystal's structure and ground state.", "At its size, the gap in r²SCAN+rVV10 is typically 20 to 40% too narrow, by our tests, and can be under half the real one."]}, "run_times": {"this_property": ["r²SCAN single point, 2 runs (5 atoms): 8 s (120 k-points) and 22 s (432 k-points) on 4 vCPUs (Intel Xeon).", "r²SCAN single point with band energies, 3 runs (5 atoms, 120 k-points): from 7 s (bands at 15 k-points) to 23 s (bands at 335 k-points) on 4 vCPUs (Intel Xeon), summing to 38 s.", "r²SCAN+SOC single point with band energies (5 atoms, 120 k-points, with a search for the band edges over many further k-points): 10 s on 16 vCPUs (Intel Xeon).", "Together these used 7.2 vCPU-minutes."]}}